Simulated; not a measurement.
{"formula": "TiO2", "space_group": "P4_2/mnm", "property": "an insulator's quasiparticle gap, with spin–orbit coupling", "method": {"name": "G₀W₀ with spin–orbit coupling, starting from the crystal as relaxed in r²SCAN", "program": "dft", "run_in": "G₀W₀ from r²SCAN", "as_run": ["G₀W₀ from r²SCAN, by the DFT code, on the structure that r²SCAN relaxed in the DFT code, with the screening's full dependence on frequency and without phonons."], "in_general": "One step of many-body perturbation theory corrects the band edges, usually r²SCAN's. With elements beyond Ni, each then moves as spin–orbit coupling moves it in r²SCAN. Excitons and phonons are left out. On 23 heavy-atom crystals it missed measured gaps by 0.2 eV on average and 0.9 at worst, mostly too wide. Beyond those, CsF's was 0.8 too narrow. Those tests extrapolated the basis, where this calculation takes the DFT code's correction for it, and their errors needn't hold where compact d or f levels form a band edge. The DFT code calculates the quasiparticle levels, and r²SCAN's with and without the coupling. Our own scripts extrapolate the first in k-points, apply the DFT code's correction for the incomplete basis, interpolate them onto the crystal's denser bands, and add the coupling's effect.", "caveats": ["No parameter was fitted to measurement, but r²SCAN is G₀W₀'s usual start here because it came nearest to measured gaps in tests, which may have included this crystal."]}, "notes": ["G₀W₀ from r²SCAN, by the DFT code, on the structure that r²SCAN relaxed in the DFT code, with the screening's full dependence on frequency and without phonons."], "caution": "Some of these results are doubtful; see the notes after them.", "values": {"band_gap_by_G₀W₀_in_eV": 3.2, "least_direct_gap_by_G₀W₀_in_eV": 3.2, "excess_of_the_least_direct_gap_over_the_band_gap_by_G₀W₀_in_eV": 0}, "structure": {"cell": {"a": 4.597, "c": 2.953}, "sites": [["Ti", "2a", 0, 0, 0], ["O", "4f", 0.3046, 0.3046, 0]], "relaxed_in": "r²SCAN", "starting_structure": "a measured one from the Crystallography Open Database"}, "notes_on_the_results": {"notes": ["Band gap by G₀W₀: 3.20 eV, direct, at Γ. Other k-points, in another valley or along a flat band, lie so near an edge in energy that whether the gap is direct is too close to tell. Taken at face value, the conduction band is about as high at R as at Γ. No atom is heavy enough for spin–orbit coupling to matter, so it wasn't calculated.", "In r²SCAN, G₀W₀'s two edge states lie 2.27 eV apart. The quasiparticles' weights Z are 0.72 at the top and 0.73 at the bottom.", "Convergence: 126 k-points, with the screening and the empty bands cut off at 100 eV, give an unconverged 3.24 eV between the final edge states. Extrapolating the mesh, from 64 and 126 points, changes that by +0.02 eV. The DFT code's own correction for the incomplete basis, taken from two further runs on that finer mesh, one without it and one with it and with the program's own choice of bands and screening cutoff, changes those states' separation by −0.06 eV. An edge lies between the mesh's points, where the correction is interpolated. The numerical error is about ±0.25 eV, mostly from the basis. That error's share from the basis isn't measured for this crystal, but is taken as 40% of the correction, and at least 0.25 eV.", "The compact d levels of Ti converge very slowly with the basis in GW, so where they form a band edge, the gap rests on the DFT code's correction for that basis, and may be off by a few tenths of an eV. But its accuracy isn't established for Ti, where the error may be larger."], "on_the_method": {"caveats": ["The compact d levels of Ti converge very slowly with the basis in GW, so where they form a band edge, the gap rests on the DFT code's correction for that basis, and may be off by a few tenths of an eV. But its accuracy isn't established for Ti, where the error may be larger.", "An edge lies between the mesh's points, where the correction is interpolated. The numerical error is about ±0.25 eV, mostly from the basis. That error's share from the basis isn't measured for this crystal, but is taken as 40% of the correction, and at least 0.25 eV."], "uncertainty_of_the_calculation": {"band gap": "0.25 eV"}}}, "run_times": {"this_calculation": ["G₀W₀@r²SCAN quasiparticle energies with their ground state, 2 runs (6 atoms, 166 bands, 100 eV screening cutoff): 50 s (64 k-points) and 2.2 min (126 k-points) on 4 vCPUs (AMD EPYC).", "G₀W₀@r²SCAN quasiparticle energies without the basis correction, with their ground state (6 atoms, 126 k-points, 166 bands, 100 eV screening cutoff): 24 s on 4 vCPUs (Intel Xeon).", "G₀W₀@r²SCAN quasiparticle energies with the basis correction, with their ground state (6 atoms, 126 k-points, 139 bands, 100 eV screening cutoff): 25 s on 4 vCPUs (Intel Xeon).", "r²SCAN single point with band energies (6 atoms, 144 k-points, bands at 30 k-points): 3 s on 4 vCPUs (Intel Xeon).", "Together these used 16 vCPU-minutes."]}}